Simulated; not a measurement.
{"formula": "Ag4SF4", "space_group": "C2/m", "property": "band gap", "method": {"name": "HSE06, without phonons or spin–orbit coupling", "program": "dft", "known_error": "In our tests HSE06 closed several narrow gaps, of up to 0.3 eV, and an optical one of 0.75 eV. A zero can also be false where the real crystal has a lower symmetry."}, "notes": ["The calculation keeps the crystal's symmetry, so it could miss a gap that needs orbitals or charges to order, or atoms to pair."], "structure": {"cell": {"a": 11.716, "b": 3.418, "c": 8.351, "beta": 120.37}, "sites": [["Ag", "4i", 0.2067, 0, 0.2965], ["Ag", "4i", 0.4127, 0, 0.132], ["S", "2a", 0, 0, 0], ["F", "4i", 0.1878, 0, 0.8065], ["F", "4i", 0.3728, 0, 0.5825]], "relaxed_in": "r²SCAN", "starting_structure": "a calculated one from the Alexandria database"}, "values": {"band_gap_eV": 0.0}, "ground_state": {"method": "r²SCAN", "program": "dft", "energy_above_hull_meV_per_atom": 65, "band_gap_eV": 0.0, "magnetic_order": "none"}, "run_times": {"this_property": ["HSE06 single point with band energies (9 atoms, 108 k-points, bands at 14 k-points): 24 s on 16 vCPUs (AMD EPYC).", "HSE06 single point (9 atoms, 108 k-points): 16 s on 16 vCPUs (AMD EPYC).", "Together these used 11 vCPU-minutes."]}}